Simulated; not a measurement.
{"formula": "Y3AuAl3Sn2", "space_group": "P-62m", "property": "Bader charges", "method": {"name": "r²SCAN, with Bader's analysis of the density", "program": "our DFT code", "known_error": "In our tests on over 100 crystals, our DFT code's and VASP's mean charges of an element differed by 0.01 e in the median, and by about 0.3 e at most, in perchlorates, where our DFT code's match a calculation with all the electrons."}, "notes": ["A Bader charge is not an oxidation state: in a salt it's usually smaller, and in an alloy it also counts how the atoms share the space.", "Our own script averages the atoms' charges, and gives any maximum of the density on a bond between two like atoms of a non-metal or metalloid to those atoms.", "Electrons between the atoms, as in an electride, count as an atom's unless the density has a maximum there.", "The values leave out spin–orbit coupling."], "values": {"mean_charges_e": {"Y": 1.57, "Au": -2.89, "Al": 0.68, "Sn": -1.94}, "mean_basin_volumes_Å3": {"Y": 16.8, "Au": 33.5, "Al": 15.7, "Sn": 35.5}}, "structure": {"cell": {"a": 7.323, "c": 4.351}, "sites": [["Y", "3f", 0.3995, 0, 0], ["Au", "1a", 0, 0, 0], ["Al", "3g", 0.7744, 0, 0.5], ["Sn", "2d", "1/3", "2/3", 0.5]], "relaxed_in": "r²SCAN", "starting_structure": "a calculated one from the Alexandria database"}, "ground_state": {"method": "r²SCAN", "program": "our DFT code", "energy_above_hull_meV_per_atom": 42, "magnetic_order": "none"}, "run_times": {"this_property": ["Our DFT code, r²SCAN single point with Bader charges (9 atoms, 588 k-points): 21 s on 4 vCPUs (AMD EPYC)."]}}